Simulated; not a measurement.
{"material": "amorphous La₄₇Hf₃₀Al₂₃ oxide", "nominal_atomic_percent": {"Al": 8.68, "Hf": 11.32, "La": 17.74, "O": 62.26}, "how_its_cells_were_made": "The learned potential PET-MAD-S 1.6 cooled 6 melts of about 98 atoms (starting temperature 4300 to 4500 K) at 95 to 99 K/ps, with its pressure corrected to DFT's, to 45% of their starting temperature, and then to 300 K in a few ps. VASP, in r²SCAN+rVV10 without spin, then relaxed each glass's atoms and volume at 0 K. Springs kept the hot anions from pairing. So fast a quench leaves more disorder than a real glass has, and the composition may really crystallise or unmix.", "cells": 6, "density": {"method": "The volume that VASP's r²SCAN+rVV10 gave after the learned potential's quench.", "known_error": "It was 4% from the measured density (root mean square) in 45 oxide glasses and dense films.", "g_per_cm3": 6.65}, "thermal_conductivity": {"method": "Calculated by the harmonic theory of Allen and Feldman, in r²SCAN+rVV10 without spin, by our plane-wave PAW DFT code. That relaxed each cell's atoms again at its volume, to 0.003 eV/Å, and found its force constants by perturbation theory, at 500 eV and Γ. They were interpolated to 4×4×4 wavevectors, with the long-ranged forces of the Born charges. A mode's diffusivity sums its couplings to the others by the heat flux, and we gave that sum's delta function a Gaussian's standard deviation of 0.97 to 1.1 meV, which is four spacings of the lower half of the modes. The modes have Bose–Einstein statistics, and the structure is frozen at every temperature. Anharmonicity, the long free paths of sound waves, any electrons' heat and a film's interfaces are left out.", "known_error": "It usually reads low, and it failed its check on films. For about 55 bulk oxide glasses at room temperature, it gave a median 0.8 of the measured value, and 0.65 to 1.1 for eight in ten. About a quarter of those were measured as diffusivities, which we multiplied by our own heat capacities. For 19 oxide and nitride films the median was 0.8 too, but that range was 0.5 to 1.6, and it predicted the changes between one laboratory's films no better than assuming none. In–Zn and In–Ga–Zn oxides read 0.45 to 0.75, and no oxide of Hf or Zr could be checked. Other temperatures are nearly unchecked, and the cold values can be much lower still, as Si₃N₄'s was at 100 K.", "numerical_tests": "In tests on three to fourteen oxide cells each, other k-points, a higher cutoff or HSE06 moved the value at 300 K by under 2%. Twice the atoms moved Al₂O₃'s by 2%, and SiO₂'s by −1 ± 8%. VASP's force constants, with our own sum, agreed within 3% in two cells.", "at_300_k_w_per_m_k": 0.74, "its_standard_error_over_the_cells": 0.02, "by_cell_at_300_k_w_per_m_k": {"1": 0.784, "2": 0.719, "3": 0.697, "4": 0.703, "5": 0.736, "6": 0.802}, "thermal_diffusivity_at_300_k_mm2_per_s": 0.328, "by_temperature_w_per_m_k": {"100 K": 0.386, "150 K": 0.523, "200 K": 0.622, "250 K": 0.692, "300 K": 0.74, "400 K": 0.8, "500 K": 0.833, "600 K": 0.852}}, "minimum_thermal_conductivity": {"method": "Cahill and Pohl's formula, for comparison, with the speeds of sound from Voigt's averages of VASP's r²SCAN+rVV10 elastic constants. For those a learned potential proposed how the ions follow a strain.", "known_error": "For about 75 oxides and nitrides, the value at 300 K was a median 1.0 times the measured one, and 0.7 to 1.6 for eight in ten. Such cells' Young's moduli average about a fifth under the measured ones, so the speeds are probably a tenth low.", "longitudinal_and_transverse_speeds_km_per_s": [4.67, 2.38], "at_300_k_w_per_m_k": 0.81, "at_high_temperature_w_per_m_k": 0.89}, "thermodynamics": {"method": "Our harmonic sums over the same r²SCAN+rVV10 modes of our DFT code, at constant volume.", "known_error": "They weren't checked against measurements. They leave out anharmonicity, expansion, the glass transition and the configurational entropy.", "heat_capacity_j_per_g_k": {"100 K": 0.154, "150 K": 0.222, "200 K": 0.274, "250 K": 0.311, "300 K": 0.339, "400 K": 0.373, "500 K": 0.393, "600 K": 0.405}, "vibrational_entropy_at_300_k_j_per_k_and_mole_of_atoms": 21.9, "zero_point_energy_mev_per_atom": 63.8}, "vibrations": {"method": "Our sums over the same harmonic r²SCAN+rVV10 modes and Allen–Feldman diffusivities of our DFT code, with the cells pooled. A participation ratio is 1 where all atoms share a mode's energy equally.", "known_error": "They weren't checked against measurements. In four cells of various glasses, VASP's wavenumbers agreed within about 5 cm⁻¹ (root mean square). So small a cell describes the lowest band poorly, and overstates a localised mode's participation ratio.", "columns": ["per cent of the modes", "their mean diffusivity in mm²/s", "per cent of the conductivity at 300 K", "their mean participation ratio at Γ", "per cent of the infrared intensity at Γ, by the Born charges of every cell"], "by_wavenumber_per_cm": {"0 to 50": [2.5, 0.728, 7.0, 0.16, 0.2], "50 to 100": [10.0, 0.451, 17.4, 0.23, 1.5], "100 to 150": [10.7, 0.368, 15.0, 0.28, 3.6], "150 to 200": [9.3, 0.294, 10.1, 0.35, 6.1], "200 to 250": [8.5, 0.255, 7.7, 0.39, 9.4], "250 to 300": [8.0, 0.277, 7.5, 0.36, 13.1], "300 to 350": [7.5, 0.303, 7.3, 0.36, 12.5], "350 to 400": [7.1, 0.322, 6.9, 0.35, 10.7], "400 to 450": [6.5, 0.31, 5.6, 0.33, 8.4], "450 to 500": [6.1, 0.305, 4.8, 0.32, 6.7], "500 to 550": [5.1, 0.319, 3.8, 0.29, 5.7], "550 to 600": [4.0, 0.307, 2.6, 0.25, 4.3], "600 to 650": [3.2, 0.236, 1.5, 0.22, 4.3], "650 to 700": [3.2, 0.17, 1.0, 0.18, 3.2], "700 to 750": [3.3, 0.168, 0.9, 0.15, 3.6], "750 to 800": [2.5, 0.136, 0.5, 0.12, 3.1], "800 to 850": [1.8, 0.118, 0.3, 0.08, 2.4], "850 to 900": [0.7, 0.071, 0.1, 0.06, 0.9], "900 to 950": [0.1, 0.029, 0.0, 0.03, 0.2], "1000 to 1050": [0.1, 0.011, 0.0, 0.02, 0.1]}}, "dielectric_response": {"method": "Perturbation theory in r²SCAN+rVV10 by our DFT code, on a shifted 2×2×2 mesh, with the ions' part from the harmonic modes at Γ. One soft mode can dominate that part in a cell, so these are medians over every cell.", "known_error": "These weren't themselves checked against measurements. In 356 oxide cells both constants were a median 2% above those of a method in VASP, whose static constant erred by about 25% against measured oxides. That one was 1.6 to 1.8 times too high for five of nine films with much La or Zr, and only 0.4 to 0.6 of the four highest measured constants, those of Nb₂O₅, SrTa₂O₆, LaLuO₃ and a bismuth borate.", "electronic_dielectric_constant": 3.96, "static_dielectric_constant": 20.8, "mean_born_charges_e": {"Al": 2.77, "Hf": 4.69, "La": 4.12, "O": -2.41}}, "run_times": ["r²SCAN+rVV10 relaxation, perturbation theory with a field and Allen–Feldman sums in our DFT code, 6 runs (98 to 101 atoms): 677 to 802 s each on 16 vCPUs (AMD EPYC)."]}